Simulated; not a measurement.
{"formula": "CdGa4Sb4Se", "space_group": "R3m", "property": "electronic permittivity and Born charges", "method": {"name": "HSE06 perturbation theory, with the ions held, on the structure from r²SCAN+rVV10", "program": "dft", "known_error": "In our tests of HSE06 on 19 crystals without moments, the electronic permittivity was typically 2% from the measured one, and at worst 35% too low."}, "notes": ["The structure's stability wasn't tested in HSE06.", "The remaining notes are on the crystal's structure and ground state.", "The ground state's two gaps alone don't show whether spin–orbit coupling has inverted the bands.", "With spin–orbit coupling a gap in r²SCAN+rVV10 is usually too narrow, unless the bands are inverted, so it needn't be nearer the real one than the gap without."], "caution": "Some of these results are doubtful; see the notes after them.", "values": {"electronic_permittivity": null, "refractive_index": null, "principal_refractive_indices": null, "birefringence": null, "reflectance_below_the_gap": null, "electronic_polarisability_Å3_per_formula_unit": null, "electronic_permittivity_tensor": null, "born_charges_e": null}, "structure": {"cell": {"a": 4.312, "c": 53.014}, "sites": [["Cd", "3a", 0, 0, 0], ["Ga", "3a", 0, 0, 0.1981], ["Ga", "3a", 0, 0, 0.3986], ["Ga", "3a", 0, 0, 0.5979], ["Ga", "3a", 0, 0, 0.7982], ["Sb", "3a", 0, 0, 0.1481], ["Sb", "3a", 0, 0, 0.5479], ["Sb", "3a", 0, 0, 0.7481], ["Sb", "3a", 0, 0, 0.9478], ["Se", "3a", 0, 0, 0.3526]], "relaxed_in": "r²SCAN+rVV10", "starting_structure": "a calculated one, made by putting other elements into a structure from the Materials Project or the Crystallography Open Database and relaxing it with the learned potential PET-OMat"}, "ground_state": {"method": "r²SCAN+rVV10", "program": "dft", "energy_above_hull_meV_per_atom": 7, "magnetic_order": "none"}, "notes_on_the_results": {"notes": ["The numbers that follow are only as calculated, and are too unsure to count as results. The response to a field didn't converge with the k-points of our usual mesh, and no finer one was run.", "Electronic permittivity ε∞, with the ions held: 10.65 in the plane of a and b and 10.08 along c, with a mean of 10.46. Well below the gap and above the vibrations, the mean gives a refractive index of 3.234, and the birefringence is 0.087, with the lower index for a field along c.", "Born charges in e, as means over directions, with their range over an element's sites: Cd +2.29, Ga +1.73 to +2.35, Sb −1.81 to −1.70, Se −2.88.", "Where the gap without exact exchange is narrow or closed, as it is here, HSE06's electronic permittivity can be far off.", "Spin–orbit coupling may invert the bands, and these values, which leave it out, could then be far off.", "The remaining notes are on the crystal's structure and ground state.", "In r²SCAN+rVV10, a gap as narrow as this crystal's is often half the real one, or less."]}, "run_times": {"this_property": ["HSE06 single point (10 atoms, 25 k-points): 41 s on 16 vCPUs (AMD EPYC).", "HSE06 DFPT permittivity and Born charges with their ground state (10 atoms, 25 k-points): 7.5 min on 16 vCPUs (AMD EPYC).", "Together these used 2.2 vCPU-hours."]}}